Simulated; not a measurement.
{"formula": "PbTaNbO6", "space_group": "P-31c", "property": "effective masses", "method": {"name": "r²SCAN without spin–orbit coupling or phonons, as the bare bands' conductivity masses, averaged over each edge's carriers at 300 K", "program": "The DFT code and BoltzTraP2 26.3.1", "known_error": "Without spin–orbit coupling, masses in compounds of Tl, Pb, Bi, Po or At can be far off, and in our tests on two lead chalcogenides were about four times the measured ones or more."}, "notes": ["A carrier's mass is the harmonic mean over directions.", "The distance to the next band is the least at one k-point, among the states within 0.1 eV of the edge.", "Spin–orbit coupling on its heavy atoms can change the masses markedly.", "The remaining notes are on the crystal's structure and ground state.", "The gap in r²SCAN is typically 20 to 30% too narrow, by our tests.", "With spin–orbit coupling a gap in r²SCAN is usually too narrow, so it needn't be nearer the real one than the gap without."], "values": {"electron_mass_mₑ": 1.3, "electron_masses_by_direction_mₑ": {"in the ab plane": 1.4, "along c": 1.0}, "electron_density_of_states_mass_mₑ": 2.7, "effective_density_of_conduction_states_at_300_K_per_cm3": 1.1e+20, "conduction_bottom_at": "M", "distance_to_the_next_conduction_band_eV": 0.1, "hole_mass_mₑ": 0.69, "hole_masses_by_direction_mₑ": {"in the ab plane": 0.74, "along c": 0.61}, "hole_density_of_states_mass_mₑ": 0.68, "effective_density_of_valence_states_at_300_K_per_cm3": 1.4e+19, "valence_top_at": "Γ", "distance_to_the_next_valence_band_eV": 1.07}, "structure": {"cell": {"a": 5.33, "c": 10.611}, "sites": [["Pb", "2b", 0, 0, 0], ["Ta", "2c", "1/3", "2/3", 0.25], ["Nb", "2d", "2/3", "1/3", 0.25], ["O", "12i", 0.0004, 0.384, 0.1466]], "relaxed_in": "r²SCAN", "starting_structure": "a calculated one from the Alexandria database"}, "ground_state": {"method": "r²SCAN", "program": "dft", "energy_above_hull_meV_per_atom": 31, "magnetic_order": "none"}, "run_times": {"this_property": ["r²SCAN single point with band energies (18 atoms, 48 k-points, bands at 35 k-points): 17 s on 4 vCPUs (Intel Xeon).", "r²SCAN single point with band energies, 4 runs (18 atoms, 48 k-points): from 19 s (bands at 195 k-points) to 48 s (bands at 320 k-points) on 16 vCPUs (Intel Xeon), summing to 1.8 min.", "BoltzTraP2, band interpolation and Boltzmann transport (18 atoms, 7 bands, 442 irreducible k-points): 5 s on 4 vCPUs (AMD EPYC).", "Together these used 31 vCPU-minutes."]}}